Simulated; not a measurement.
{"formula": "Ni3Se4", "space_group": "P-1", "property": "orbital make-up of the electronic states", "method": {"name": "r²SCAN, with Löwdin's projections of the states", "program": "our DFT code", "known_error": "In our tests on 61 crystals, our DFT code and VASP agreed within 0.05 eV on a centre and 1 point on a share nine times in ten, but another choice of orbitals often changes a share by 10 to 60% of itself, and typically moves a centre by 0.1 eV, or by 0.3 for an early metal's d and 0.7 for a metal's p."}, "notes": ["Our DFT code projects the states on free atoms' orbitals, made orthogonal by Löwdin's method, and our own script averages over energy, so counts and shares are approximate.", "A shell's centre is the mean energy of the middle 80% of its filled states, over all its element's atoms, and its marks are the means around their 10% and 90% points. Its count includes its share of the bonds, so a formally empty shell has one too.", "Energies are from the Fermi level, and states are counted down to −12 eV, or −17 for Se 4p. A shell may have gaps between its marks, so its centre is a mean and needn't be a level. Weight in a distant band can pull a mark far out, and the centre too.", "Densities of states are of both spins, and are converged to about 5%, except beside narrow peaks and in dips. Those at the Fermi level are averaged over about 0.1 eV, so beside a steep edge they take in its tail.", "The rest of the states lies in shells that aren't named, such as most elements' outer s, or in no orbital, as between the atoms. Most metals' empty p shells aren't projected on, so their neighbours' counts and shares take in part of that weight.", "These states are calculated without spin–orbit coupling, which would split Se 4p.", "The remaining notes are on the crystal's structure and ground state.", "Without a U, r²SCAN can turn an insulating sulfide or selenide with moments into a metal, as r²SCAN did GaV₄S₈ in our tests, though most such metals had no gap in HSE06 either.", "r²SCAN can give a metal moments that are too large, or that the real one lacks, and can choose the wrong order."], "structure": {"cell": {"a": 3.741, "b": 6.147, "c": 6.116, "alpha": 63.39, "beta": 77.04, "gamma": 86.34}, "sites": [["Ni", "1a", 0, 0, 0], ["Ni", "2i", 0.3285, 0.2934, 0.4607], ["Se", "2i", 0.1136, 0.4561, 0.7466], ["Se", "2i", 0.4098, 0.0433, 0.2473]], "relaxed_in": "r²SCAN", "starting_structure": "a calculated one from the Alexandria database"}, "values": {"filled_shells": {"Ni 3d": {"electrons_per_atom": 8.6, "centre_eV": -2.52, "lower_mark_eV": -4.4, "upper_mark_eV": -1.2}, "Se 4p": {"electrons_per_atom": 4.5, "centre_eV": -3.92, "lower_mark_eV": -6.3, "upper_mark_eV": -1.0}}, "states_at_the_fermi_level_per_eV_per_atom": 0.37, "mean_states_per_eV_per_atom_in_ranges_from_the_fermi_level": {"−1.5 to 0 eV": 0.67, "−0.3 to 0 eV": 0.3, "0 to 0.3 eV": 0.48, "0 to 1.5 eV": 0.63}, "shares_at_the_fermi_level_percent": {"Se 4p": 49, "Ni 3d": 45, "the rest": 6}, "states_at_the_fermi_level_per_eV_per_atom_of_its_element": {"Ni 3d": 0.38, "Se 4p": 0.32}}, "ground_state": {"method": "r²SCAN", "program": "our DFT code", "energy_above_hull_meV_per_atom": 47, "magnetic_order": "antiferromagnetic"}, "notes_on_the_results": {"notes": ["Within 1.5 eV of the Fermi level the density of states, per eV and atom and averaged over about 0.1 eV, is highest (1.18) at the lower end of that range. Within 1.5 eV of the Fermi level it is lowest (0.29) at −0.15 eV.", "The remaining notes are on the crystal's structure and ground state.", "The crystal lies 47 meV per atom above another structure of this formula, one from the Materials Project in space group Fd-3m."]}, "run_times": {"this_property": ["Our DFT code, r²SCAN single point with density of states (14 atoms, 294 k-points, 1,560-point k-mesh for the density of states, spin-polarised): 4.9 min on 16 vCPUs (Intel Xeon)."]}}